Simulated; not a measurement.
{"material": "amorphous Si₅₀Ge₂₂Ti₂₂Ba₆ oxide", "nominal_atomic_percent": {"Ba": 2.04, "Ge": 7.48, "O": 65.99, "Si": 17.01, "Ti": 7.48}, "how_its_cells_were_made": "The learned potential PET-MAD-S 1.6 cooled 6 melts of about 100 atoms (starting temperature 3800 to 4400 K) at 83 to 98 K/ps, with its pressure corrected to DFT's, to 45% of their starting temperature, and then to 300 K in a few ps. VASP, in r²SCAN+rVV10 without spin, then relaxed each glass's atoms and volume at 0 K. Springs kept the hot anions from pairing. So fast a quench leaves more disorder than a real glass has, and the composition may really crystallise or unmix.", "cell": "Number 1 of 6. One cell's values scatter about the glass's.", "atoms_in_the_cell": {"Ba": 2, "Ge": 7, "O": 66, "Si": 17, "Ti": 8}, "structure": {"method": "A learned potential's quench, last relaxed in r²SCAN+rVV10 by our DFT code.", "cubic_cell_side_angstrom": 11.216, "positions_angstrom": {"Ba": [[1.06, 7.87, 5.48], [6.0, 1.48, 0.4]], "Ge": [[2.46, 10.31, 1.47], [3.31, 10.8, 5.89], [3.87, 3.23, 9.05], [5.88, 9.41, 9.6], [10.61, 1.87, 5.28], [0.78, 5.57, 2.52], [6.68, 8.2, 4.53]], "O": [[8.69, 8.82, 0.75], [3.67, 9.1, 5.91], [9.07, 5.45, 5.8], [9.39, 7.55, 9.83], [8.32, 3.39, 7.6], [4.1, 9.94, 2.02], [6.5, 4.51, 1.5], [10.66, 3.55, 4.87], [2.22, 8.59, 1.16], [6.88, 8.07, 10.14], [1.48, 4.35, 10.44], [7.77, 3.27, 10.65], [7.73, 5.19, 9.19], [3.7, 0.01, 4.26], [1.47, 5.64, 7.48], [6.74, 1.31, 6.69], [0.02, 9.5, 4.02], [5.88, 9.61, 3.95], [9.64, 10.75, 10.41], [1.43, 11.16, 2.5], [7.99, 6.27, 0.49], [10.8, 0.99, 3.84], [7.61, 7.0, 7.48], [10.12, 10.73, 1.83], [10.68, 10.81, 7.91], [4.38, 7.09, 2.42], [5.07, 3.9, 10.43], [10.91, 5.91, 3.88], [0.75, 7.32, 9.78], [1.71, 10.61, 6.58], [3.69, 4.94, 6.27], [10.45, 7.7, 7.49], [5.2, 2.76, 8.07], [8.39, 9.71, 8.2], [10.19, 3.84, 11.13], [0.09, 9.03, 0.22], [10.4, 5.37, 8.83], [2.53, 11.05, 11.14], [8.75, 4.63, 3.26], [4.19, 0.61, 6.96], [7.08, 7.03, 3.31], [6.4, 10.97, 9.91], [10.74, 2.97, 8.73], [0.59, 1.67, 6.54], [9.09, 1.41, 5.93], [0.93, 1.96, 0.05], [1.54, 0.71, 8.92], [2.27, 5.91, 3.42], [4.48, 9.0, 10.62], [6.33, 4.79, 6.11], [0.75, 3.96, 1.85], [2.64, 6.8, 11.15], [8.63, 1.1, 8.58], [4.85, 2.73, 5.45], [3.56, 4.68, 1.53], [8.16, 8.67, 5.37], [3.42, 2.03, 10.28], [3.66, 5.09, 8.95], [0.36, 6.65, 1.23], [5.71, 0.74, 2.68], [5.07, 6.38, 11.19], [5.6, 7.46, 5.72], [3.61, 7.21, 7.52], [2.33, 3.14, 8.13], [5.47, 9.07, 7.9], [4.75, 4.91, 3.92]], "Si": [[8.22, 7.7, 10.9], [4.94, 10.74, 3.26], [4.68, 8.21, 6.82], [11.15, 10.79, 3.12], [9.96, 9.83, 0.51], [0.51, 3.53, 0.29], [3.8, 5.64, 2.83], [5.23, 1.83, 6.74], [1.09, 7.69, 0.17], [9.79, 4.85, 4.48], [0.81, 0.39, 7.53], [8.19, 1.81, 7.19], [10.62, 6.98, 8.97], [2.04, 1.16, 10.38], [3.07, 5.7, 7.54], [9.32, 10.88, 8.83], [4.92, 4.35, 5.42]], "Ti": [[7.6, 5.64, 2.26], [4.06, 7.89, 0.73], [0.88, 4.14, 8.61], [8.69, 8.32, 7.07], [7.77, 5.19, 7.11], [3.71, 5.26, 11.01], [9.25, 3.85, 9.52], [6.75, 4.74, 10.76]]}}, "density": {"method": "The volume that VASP's r²SCAN+rVV10 gave after the learned potential's quench.", "known_error": "It was 4% from the measured density (root mean square) in 45 oxide glasses and dense films.", "g_per_cm3": 3.18}, "thermal_conductivity": {"method": "Calculated by the harmonic theory of Allen and Feldman, in r²SCAN+rVV10 without spin, by our plane-wave PAW DFT code. That relaxed the cell's atoms again at its volume, to 0.003 eV/Å, and found its force constants by perturbation theory, at 500 eV and Γ. They were interpolated to 4×4×4 wavevectors, with the long-ranged forces of the Born charges. A mode's diffusivity sums its couplings to the others by the heat flux, and we gave that sum's delta function a Gaussian's standard deviation of 1.3 meV, which is four spacings of the lower half of the modes. The modes have Bose–Einstein statistics, and the structure is frozen at every temperature. Anharmonicity, the long free paths of sound waves, any electrons' heat and a film's interfaces are left out.", "known_error": "It usually reads low, and it failed its check on films. For about 55 bulk oxide glasses at room temperature, it gave a median 0.8 of the measured value, and 0.65 to 1.1 for eight in ten. About a quarter of those were measured as diffusivities, which we multiplied by our own heat capacities. For 19 oxide and nitride films the median was 0.8 too, but that range was 0.5 to 1.6, and it predicted the changes between one laboratory's films no better than assuming none. In–Zn and In–Ga–Zn oxides read 0.45 to 0.75, and no oxide of Hf or Zr could be checked. Other temperatures are nearly unchecked, and the cold values can be much lower still, as Si₃N₄'s was at 100 K.", "at_300_k_w_per_m_k": 0.733, "along_x_y_and_z_at_300_k_w_per_m_k": [0.774, 0.633, 0.793], "by_temperature_w_per_m_k": {"100 K": 0.394, "150 K": 0.531, "200 K": 0.621, "250 K": 0.685, "300 K": 0.733, "400 K": 0.799, "500 K": 0.839, "600 K": 0.866}}, "dielectric_response": {"method": "Perturbation theory in r²SCAN+rVV10 by our DFT code, on a shifted 2×2×2 mesh, with the ions' part from the harmonic modes at Γ. One soft mode can dominate that part in a cell.", "known_error": "These weren't themselves checked against measurements. In 356 oxide cells both constants were a median 2% above those of a method in VASP, whose static constant erred by about 25% against measured oxides. That one was 1.6 to 1.8 times too high for five of nine films with much La or Zr, and only 0.4 to 0.6 of the four highest measured constants, those of Nb₂O₅, SrTa₂O₆, LaLuO₃ and a bismuth borate.", "electronic_dielectric_constant": 2.89, "static_dielectric_constant": 7.95, "mean_born_charges_e": {"Ba": 2.73, "Ge": 3.5, "O": -1.85, "Si": 3.49, "Ti": 4.08}}, "run_times": ["r²SCAN+rVV10 relaxation, perturbation theory with a field and Allen–Feldman sums in our DFT code (100 atoms): 593 s on 16 vCPUs (AMD EPYC)."]}